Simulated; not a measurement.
{"formula": "TaRh2Zn", "space_group": "I4/mmm", "property": "orbital make-up of the electronic states", "method": {"name": "r²SCAN, with Löwdin's projections of the states", "program": "our DFT code", "known_error": "In our tests on 61 crystals, our DFT code and VASP agreed within 0.05 eV on a centre and 1 point on a share nine times in ten, but another choice of orbitals often changes a share by 10 to 60% of itself, and typically moves a centre by 0.1 eV, or by 0.3 for an early metal's d and 0.7 for a metal's p."}, "notes": ["Our DFT code projects the states on free atoms' orbitals, made orthogonal by Löwdin's method, and our own script averages over energy, so counts and shares are approximate.", "A shell's centre is the mean energy of the middle 80% of its filled states, over all its element's atoms, and its marks are the means around their 10% and 90% points. Its count includes its share of the bonds, so a formally empty shell has one too.", "In our tests against measurement (in arXiv:1505.05245 and arXiv:2007.11150), r²SCAN put the d states of Zn and Cd 1.6 to 3.2 eV too high.", "Energies are from the Fermi level, and states are counted down to −12 eV, or −17 for Ta 5d and Zn 3d. A shell may have gaps between its marks, so its centre is a mean and needn't be a level. Weight in a distant band can pull a mark far out, and the centre too.", "Densities of states are of both spins, and are converged to about 5%, except beside narrow peaks and in dips. Those at the Fermi level are averaged over about 0.1 eV, so beside a steep edge they take in its tail.", "The rest of the states lies in shells that aren't named, such as most elements' outer s, or in no orbital, as between the atoms. Most metals' empty p shells aren't projected on, so their neighbours' counts and shares take in part of that weight.", "These states are calculated without spin–orbit coupling, which would split Ta 5d."], "structure": {"cell": {"a": 4.431, "c": 5.942}, "sites": [["Ta", "2a", 0, 0, 0], ["Rh", "4d", 0, 0.5, 0.25], ["Zn", "2b", 0, 0, 0.5]], "relaxed_in": "r²SCAN", "starting_structure": "a calculated one from the Alexandria database"}, "values": {"filled_shells": {"Ta 5d": {"electrons_per_atom": 3.9, "centre_eV": -3.77, "lower_mark_eV": -6.3, "upper_mark_eV": -1.1}, "Rh 4d": {"electrons_per_atom": 8.4, "centre_eV": -3.52, "lower_mark_eV": -5.6, "upper_mark_eV": -1.8}, "Zn 3d": {"electrons_per_atom": 10.0, "centre_eV": -7.69, "lower_mark_eV": -7.9, "upper_mark_eV": -6.9}}, "states_at_the_fermi_level_per_eV_per_atom": 0.68, "mean_states_per_eV_per_atom_in_ranges_from_the_fermi_level": {"−1.5 to 0 eV": 0.29, "−0.3 to 0 eV": 0.53, "0 to 0.3 eV": 0.71, "0 to 1.5 eV": 0.7}, "shares_at_the_fermi_level_percent": {"Rh 4d": 52, "Ta 5d": 27, "the rest": 21}, "states_at_the_fermi_level_per_eV_per_atom_of_its_element": {"Ta 5d": 0.73, "Rh 4d": 0.71, "Zn 3d": 0.008}}, "ground_state": {"method": "r²SCAN", "program": "our DFT code", "energy_above_hull_meV_per_atom": 48, "magnetic_order": "none"}, "notes_on_the_results": {"notes": ["Within 1.5 eV of the Fermi level the density of states, per eV and atom and averaged over about 0.1 eV, is highest (0.91) at +0.65 eV. Within 1.5 eV of the Fermi level it is lowest (0.10) at −0.80 eV.", "The remaining notes are on the crystal's structure and ground state.", "The crystal's relaxation began in space group Pmmn with 8 atoms in the primitive cell, and ended within 0.03 Å of the higher symmetry of space group I4/mmm.", "The crystal lies 48 meV per atom above another structure of this formula, one from OQMD in space group I4/mmm too, with much the same sites."]}, "run_times": {"this_property": ["Our DFT code, r²SCAN single point with density of states (4 atoms, 11×11×11 k-mesh, 21×21×21 k-mesh for the density of states): 34 s on 4 vCPUs (Intel Xeon)."]}}